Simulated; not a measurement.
{"formula": "ZrNbCr4", "space_group": "F-43m", "property": "relaxed structure and formation energy", "method": {"name": "r²SCAN", "program": "dft", "known_error": "On alloys and other crystals with few anions or none in our tests, it missed measured formation enthalpies by 0.05 eV per atom and volumes by 1.5% on average. Its competing phases and elements may have used any of our builds. Put on one zero, their energies agreed within 0.13 meV per atom in nine of ten, but about one magnetic run in fifty ended in another state."}, "notes": ["A learned potential took the relaxation's first steps, and DFT finished it. No distortion of lower symmetry was looked for, except any that an order of spins or orbitals brings, so the crystal may be unstable against one.", "The hull is built from a list of measured and predicted phases of these elements, in the same method. Most of those were relaxed by a learned potential and then loosely by DFT, which in a few left the potential's cell as it was.", "In our tests the cohesive energies of 22 transition metals missed by 0.4 eV per atom on average, and a compound carries its elements' errors in proportion.", "The states at the Fermi level are averaged over about 0.1 eV.", "The formation energy is relative to ω-Zr (lower in r²SCAN than its usual form), bcc Nb and antiferromagnetic bcc Cr.", "Our list of phases has no other structure of this formula, so none was compared.", "The relaxed crystal is itself among the listed phases, one from the Materials Project.", "r²SCAN puts the magnetic metals Cr, Fe and Co too low in energy beside many of their compounds, so one that has been made can seem unstable, most of all where that element is among its competing phases. In our tests, the formation energies of CoSb, Co₂P, Zr₂Co, HfCo₂, FeGe, FeSi and Cr₃Si lay about 0.1 to 0.2 eV per atom above measured ones, but those of Pt's alloys with Cr or Fe (CrPt₃, FePt, FePt₃ and Fe₃Pt) lay about as far below."], "values": {"formation_energy_eV_per_atom": 0.156, "energy_above_hull_meV_per_atom": 156, "cohesive_energy_eV_per_atom": 4.19, "band_gap_eV": 0.0, "states_at_fermi_level_per_eV_per_atom": 0.55, "unenhanced_sommerfeld_coefficient_mJ_per_K2_per_mol_of_atoms": 1.29, "density_g_per_cm3": 7.57, "volume_Å3_per_atom": 14.34, "magnetic_order": "none", "list_of_orders": [{"order": "spins opposed in half of the Cr–Cr pairs at 4.96 Å (0.4 μB on only 1/4 of the Cr)", "energy_meV_per_magnetic_atom": -0.9}, {"order": "no moments", "energy_meV_per_magnetic_atom": 0}], "dimensions_of_bonding": 3, "is_polar": false, "nearest_neighbours_Å": {"Cr–Cr": 2.47, "Nb–Cr": 2.9, "Zr–Cr": 2.91}, "neighbours": {"Zr": "12 Cr at 2.91 Å and 4 Nb at 3.03 Å", "Nb": "12 Cr at 2.90 Å and 4 Zr at 3.03 Å", "Cr": "6 Cr (3 at 2.47 and 3 at 2.48 Å), 3 Nb at 2.90 Å and 3 Zr at 2.91 Å [icosahedron]"}, "lowest_mixture_of_other_formulas": [{"formula": "Cr", "share_of_atoms": 0.667}, {"formula": "Nb", "share_of_atoms": 0.167}, {"formula": "Zr", "share_of_atoms": 0.167}], "energy_above_that_mixture_meV_per_atom": 156}, "structure": {"cell": {"a": 7.008}, "sites": [["Zr", "4a", 0, 0, 0], ["Nb", "4c", 0.25, 0.25, 0.25], ["Cr", "16e", 0.6247, 0.6247, 0.6247]], "relaxed_in": "r²SCAN", "before_relaxation": {"source": "a calculated one from the Alexandria database", "space_group": "F-43m", "cell": {"a": 7.046}, "sites": [["Zr", "4a", 0, 0, 0], ["Nb", "4c", 0.25, 0.25, 0.25], ["Cr", "16e", 0.6247, 0.6247, 0.6247]]}}, "notes_on_the_results": {"notes": ["No state is clearly lower than this one, of those found from 14 collinear starts. The list's distances and energies, per magnetic atom, are from rougher runs with fewer k-points, on the structure relaxed from parallel spins. With the two compared states relaxed and with the full k-points, the best magnetic state is antiferromagnetic, with moments of up to 0.6 μB, and lies −1.1 meV per magnetic atom higher. The atoms that count as magnetic here are 1/4 of the Cr."]}, "run_times": {"relaxation_and_ground_state": ["The learned potential PET-OMat, first guess at the structure, which DFT may not use (6 atoms): 10 s on 4 vCPUs (AMD EPYC).", "r²SCAN single point, 17 runs: from 5 s (6 atoms, 7×7×7 k-mesh, light settings) to 72 s (12 atoms, 216 k-points, spin-polarised, light settings) on 4 vCPUs (AMD EPYC), summing to 7.5 min.", "r²SCAN single point, 3 runs (12 atoms, spin-polarised): from 14 s (216 k-points, light settings) to 37 s (500 k-points) on 16 vCPUs (AMD EPYC), summing to 68 s.", "r²SCAN relaxation (6 atoms, 432 k-points, 4 steps): 8 s on 4 vCPUs (AMD EPYC).", "r²SCAN relaxation, 2 runs (12 atoms, spin-polarised): 36 s (512 k-points, 6 steps) and 79 s (245 k-points, 12 steps) on 16 vCPUs (AMD EPYC).", "r²SCAN single point, 2 runs (6 atoms, spin-polarised, light settings): 17 s (7×7×7 k-mesh) and 24 s (432 k-points) on 4 vCPUs (AMD EPYC).", "r²SCAN single point with band energies (6 atoms, 8×8×8 k-mesh, bands at 96 k-points): 13 s on 4 vCPUs (AMD EPYC).", "Together these used 84 vCPU-minutes."]}}